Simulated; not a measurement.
{"formula": "Li2In2SiSe6", "space_group": "Cc", "property": "an insulator's gap by self-consistent GW, the same whatever the starting functional", "method": {"name": "QSGW, starting from the crystal as relaxed in r²SCAN+rVV10", "program": "VASP 6.6.1; our DFT code", "as_run": ["QSGW, by VASP on top of our DFT code's G₀W₀, on the structure that r²SCAN+rVV10 relaxed in our DFT code, without spin–orbit coupling or phonons. Starting from HSE06, the levels and orbitals are iterated in both G and the screening."], "by_quantity": ["band gap, least direct gap: QSGW"], "in_general": "Quasiparticle self-consistent GW iterates the levels and orbitals until they reproduce themselves, so it doesn't depend on the starting functional. Its screening lacks the attraction between electrons and holes and is too weak, so its gaps were 0.55 eV wider than measured ones on average over 154 crystals (Großmann and colleagues, 2025). Spin–orbit coupling and phonons, which both narrow gaps, are left out. Our DFT code calculates the first step and VASP the further cycles. Our own scripts extrapolate the first step in plane waves and k-points, add the cycles' change, corrected for their coarse mesh, and interpolate onto denser bands.", "caveats": ["Those differ slightly, which adds to the error of any difference between the runs, and can by itself fail a check."]}, "notes": ["QSGW, by VASP on top of our DFT code's G₀W₀, on the structure that r²SCAN+rVV10 relaxed in our DFT code, without spin–orbit coupling or phonons. Starting from HSE06, the levels and orbitals are iterated in both G and the screening."], "values": {"band_gap_by_QSGW_in_eV": 3.49, "least_direct_gap_by_QSGW_in_eV": 3.49}, "structure": {"cell": {"a": 12.67, "b": 7.368, "c": 12.614, "beta": 109.92}, "sites": [["Li", "4a", 0, 0.1016, 0], ["Li", "4a", 0.2102, 0.3007, 0.6654], ["In", "4a", 0.0222, 0.4035, 0.3127], ["In", "4a", 0.3441, 0.0674, 0.0095], ["Si", "4a", 0.2749, 0.2328, 0.2516], ["Se", "4a", 0.0178, 0.2544, 0.4978], ["Se", "4a", 0.1979, 0.2638, 0.0627], ["Se", "4a", 0.2044, 0.0191, 0.8029], ["Se", "4a", 0.2305, 0.4795, 0.335], ["Se", "4a", 0.3959, 0.2364, 0.6222], ["Se", "4a", 0.4635, 0.2485, 0.3021]], "relaxed_in": "r²SCAN+rVV10", "starting_structure": "a measured one from the Crystallography Open Database"}, "notes_on_the_results": {"notes": ["Band gap by QSGW: 3.49 eV, direct, at Γ.", "Between the two edge states HSE06 gives a gap of 2.46 eV, one step of GW from it gives 3.19 and QSGW gives 3.49.", "Spin–orbit coupling narrows r²SCAN's gap by 0.04 eV, which isn't included."], "on_the_method": {"caveats": ["The numerical error is about ±0.09 eV, its largest part from the first step's extrapolations."], "uncertainty_of_the_calculation": {"band gap": "0.09 eV"}}}, "run_times": {"this_calculation": ["Our DFT code, G₀W₀@HSE06 quasiparticle energies with their ground state (22 atoms, 4 k-points, 1,389 bands, 100 eV screening cutoff): 46 s on 16 vCPUs (Intel Xeon).", "Our DFT code, G₀W₀@HSE06 quasiparticle energies with their ground state (22 atoms, 15 k-points, 1,389 bands, 100 eV screening cutoff): 3.9 min on 60 vCPUs (Intel Xeon).", "Our DFT code, G₀W₀@r²SCAN quasiparticle energies with their ground state (22 atoms, 1 k-point, 1,389 bands, 100 eV screening cutoff): 18 s on 4 vCPUs (AMD EPYC).", "Our DFT code, G₀W₀@r²SCAN quasiparticle energies with their ground state, 2 runs (22 atoms, 1 k-point): 2.4 min (1,500 bands, 105 eV screening cutoff) and 6.0 min (2,812 bands, 165 eV screening cutoff) on 16 vCPUs (Intel Xeon).", "Our DFT code, G₀W₀@r²SCAN quasiparticle energies with their ground state (22 atoms, 1 k-point, 5,418 bands, 260 eV screening cutoff): 18 min on 60 vCPUs (Intel Xeon).", "Our DFT code, r²SCAN+rVV10 single point with band energies (22 atoms, 24 k-points, bands at 5 k-points): 20 s on 16 vCPUs (Intel Xeon).", "Our DFT code, r²SCAN+rVV10 single point with band energies (22 atoms, 24 k-points, bands at 1 k-point): 18 s on 4 vCPUs (Intel Xeon).", "Our DFT code, r²SCAN single point (22 atoms, 24 k-points): 23 s on 4 vCPUs (AMD EPYC).", "Our DFT code, r²SCAN single point (22 atoms, 75 k-points): 15 s on 16 vCPUs (AMD EPYC).", "Our DFT code, r²SCAN single point with band energies (22 atoms, 24 k-points, bands at 54 k-points): 36 s on 16 vCPUs (Intel Xeon).", "Our DFT code, r²SCAN single point with band energies, 2 runs (22 atoms, 24 k-points): 18 s (bands at 1 k-point) and 22 s (bands at 5 k-points) on 4 vCPUs (AMD EPYC).", "Our DFT code, r²SCAN+SOC single point with band energies (22 atoms, 24 k-points, with a search for the band edges over many further k-points): 43 s on 16 vCPUs (AMD EPYC)."]}}